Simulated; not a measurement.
{"formula": "Sc5PdGa2", "space_group": "I4/mcm", "property": "optical response and colour of a metal", "method": {"name": "r²SCAN", "program": "dft", "known_error": "In our tests on 21 metals, its reflectance near 633 nm missed the measured one by 4 percentage points in the median, but by 19 to 28 in copper, TiN and AuAl₂, and in an earlier test by 38 in VN."}, "notes": ["The spectrum is that of independent particles, without local fields or spin–orbit coupling. The free electrons' damping isn't calculated, but taken as 0.1 eV. The transitions between bands are smeared by 0.1 eV, and their lifetimes, which would smooth peaks and dips, are left out.", "A reflectance is a flat surface's at normal incidence, and the colour is that of its mirror reflection in daylight. They and ε are means over polarisations. The film is free-standing and has that mean ε, and the sunlight is AM1.5G. The sphere is far smaller than the wavelength, and a value for a range is a mean over photon energy.", "The lowest plasmon is taken as the first energy at which ε₁ rises through zero with an ε₂ under 2, or under 5 if that zero is sharp. The strongest peak of energy loss can lie far higher. Over 8 eV ε₁ often grazes zero, so the plasmon can be many eV wide, and another zero could have counted. Its energy hasn't been tested against measurement."], "structure": {"cell": {"a": 7, "c": 13.457}, "sites": [["Sc", "4c", 0, 0, 0], ["Sc", "16l", 0.1703, 0.6703, 0.148], ["Pd", "4a", 0, 0, 0.25], ["Ga", "8h", 0.374, 0.874, 0]], "relaxed_in": "r²SCAN", "starting_structure": "a calculated one from the Alexandria database"}, "values": {"unscreened_plasma_energy_of_free_electrons_eV": 1.77, "least_unscreened_plasma_energy_over_polarisations_eV": 1.54, "polarisation_of_plasmon_and_onset": "across c", "lowest_plasmon_eV": 13.67, "interband_onset_eV": null, "reflectance_percent": {"450 nm": 36, "550 nm": 49, "633 nm": 58, "650 nm": 58}, "permittivity_at_633_nm": {"ε1": -5.5, "ε2": 14}, "interband_ε2": {"0.5 eV": 82, "0.75 eV": 55, "1 eV": 39, "1.25 eV": 32, "1.5 eV": 25, "2 eV": 13, "3 eV": 8.0, "5 eV": 6.3}, "plasmonic_quality_−ε1/ε2_at_633_nm": 0.4, "colour_CIELAB": {"L*": 76, "a*": 3, "b*": 14, "C*": 14}, "sunlight_absorbed_by_an_opaque_piece_percent": 43, "daylight_through_a_10_nm_film_percent": 39, "width_of_hyperbolic_range_eV": 0.0, "absorption_of_a_small_sphere_in_water_um2_per_um3": {"400 to 700 nm": 25, "700 to 1350 nm": 5.2}, "mean_interband_ε2_from_800_to_2500_nm": 44}, "ground_state": {"method": "r²SCAN", "program": "dft", "energy_above_hull_meV_per_atom": 62, "magnetic_order": "none"}, "notes_on_the_results": {"notes": ["The free electrons' plasma energy is 1.77 eV (1.9 across c and 1.5 along c). The plasmon is given for light polarised across c, where the crystal conducts best. That polarisation's ε₁ first rises through zero at 2.78 eV, but with an ε₂ of 8.2 that is too damped to count as a plasmon. The lowest zero that is sharp, or has little loss, is the plasmon at 13.67 eV.", "Up to 8 eV, the mean ε₂ of the transitions between bands has local peaks of 11 at 3.7 eV and 8.8 at 6.1 eV. For light polarised across c, the ε₂ of the transitions between bands is already over 1 at 0.3 eV, the lowest energy that is looked at, so no onset is given. A clear window, in which it stays under 1 just above the plasmon, is looked for only where the plasmon lies under 5 eV.", "At 633 nm, depending on the polarisation, it reflects 60% across c and 54% along c, a contrast of 5 points by the unrounded values.", "Between 0.5 and 5 eV, a small sphere of it in water absorbs with its most prominent peak at 2.64 eV, where its cross-section for each volume is 31 μm² per μm³ and ε is −0.49 + 7.1i. By 5 eV that cross-section has risen further, to 77. The sphere's plasmon needs ε₁ near −3.5 and a small ε₂.", "From 0.53 eV to 1.41 eV, ε₁ is negative for one polarisation and positive for another, and that is the widest of several such stretches. But to count as hyperbolic it has to be larger in size than ε₂ in both, and no such range is 0.05 eV wide. Within that stretch it comes nearest at 0.94 eV, where ε is −17 + 49i across c and 13 + 36i along c."]}, "run_times": {"this_property": ["r²SCAN single point with independent-particle optics (16 atoms, 200 k-points, 100-point k-mesh for the optics, 254 bands, k·p interpolation between the k-points): 6.2 min on 4 vCPUs (Intel Xeon)."]}}